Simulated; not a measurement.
{"formula": "Ca2BN2H", "space_group": "Pnma", "property": "Seebeck coefficient against doping and temperature", "of": {"carriers": "holes"}, "method": {"name": "Boltzmann equation at a constant relaxation time, on r²SCAN's bands with spin–orbit coupling", "program": "The DFT code and BoltzTraP2 26.3.1", "known_error": "In our only tests with gaps over 1 eV in r²SCAN, on three oxides and TiCoSb, whose gaps reach 2.2 eV, it fell short of all 14 measured coefficients, typically by a third. Our checks add no k-points between the lines that a note describes, so a value can occasionally be off by several times what they show, above all where many bands cross near an edge, as in a supercell."}, "notes": ["Each mass is that of one parabolic band with as many holes and the same conductivity or Seebeck coefficient.", "The values without an axis are for grains of all orientations side by side.", "While one sign of carrier conducts, the coefficient depends on how the relaxation time changes with energy, and not on its length. The second set of values has scattering in proportion to the density of states, which in doped crystals missed measurements by more, nearly always falling short, and sometimes had the wrong sign.", "Doping only moves the Fermi level in the static crystal's bands, which is crude at 10²¹ per cm³. Phonon drag and polarons are left out, and whether the crystal can be so doped or so heated isn't calculated.", "The remaining notes are on the crystal's structure and ground state.", "The gap in r²SCAN is typically 20 to 30% too narrow, by our tests."], "values": {"net_doping_per_cm3": [1e+18, 1e+19, 1e+20, 1e+21], "seebeck_coefficient_microvolt_per_K": {"300 K": [536, 341, 171, 93], "600 K": [683, 485, 297, 144], "900 K": [753, 555, 360, 179]}, "seebeck_coefficient_with_scattering_by_density_of_states_microvolt_per_K": {"300 K": [462, 267, 90, 34], "600 K": [573, 375, 187, 64], "900 K": [649, 451, 258, 99]}, "seebeck_coefficient_by_axis_microvolt_per_K": {"a": {"300 K": [552, 357, 190, 99], "600 K": [698, 500, 309, 137], "900 K": [751, 552, 356, 165]}, "b": {"300 K": [530, 335, 166, 99], "600 K": [687, 490, 304, 158], "900 K": [766, 568, 373, 194]}, "c": {"300 K": [530, 333, 155, null], "600 K": [647, 450, 260, 118], "900 K": [726, 528, 334, null]}}, "conductivity_over_relaxation_time_1e18_per_ohm_m_s": {"300 K": [0.019, 0.19, 1.7, 13], "600 K": [0.015, 0.15, 1.4, 13], "900 K": [0.012, 0.12, 1.2, 11]}, "conductivity_over_relaxation_time_by_axis_1e18_per_ohm_m_s": {"a": {"300 K": [0.017, 0.17, 1.6, 17], "600 K": [0.016, 0.16, 1.6, 15], "900 K": [0.013, 0.13, 1.3, 12]}, "b": {"300 K": [0.026, 0.26, 2.3, 17], "600 K": [0.02, 0.2, 1.9, 17], "900 K": [0.017, 0.17, 1.7, 16]}, "c": {"300 K": [0.015, 0.14, 1.3, 6.3], "600 K": [0.0094, 0.093, 0.87, 5.8], "900 K": [0.0066, 0.066, 0.64, null]}}, "fermi_level_below_the_valence_band_top_eV": {"300 K": [-0.09, -0.03, 0.04, 0.17], "600 K": [-0.26, -0.14, -0.02, 0.14], "900 K": [-0.47, -0.29, -0.11, 0.1]}, "conductivity_mass_in_electron_masses": {"300 K": [1.5, 1.5, 1.6, 2.1], "600 K": [1.9, 1.9, 1.9, 2.3], "900 K": [2.3, 2.3, 2.3, 2.6]}, "seebeck_mass_in_electron_masses": {"300 K": [1.4, 1.4, 1.6, 3.3], "600 K": [2.2, 2.2, 2.3, 2.9], "900 K": [2.5, 2.5, 2.5, 2.7]}, "highest_power_factor_over_relaxation_time_1e10_W_per_m_K2_s": {"300 K": 12, "600 K": 26, "900 K": 35}, "doping_at_that_power_factor_per_cm3": {"300 K": 1e+21, "600 K": 1e+21, "900 K": 1e+21}, "seebeck_coefficient_at_that_power_factor_microvolt_per_K": {"300 K": 93, "600 K": 144, "900 K": 179}, "with_a_coefficient_of_at_least_100_microvolt_per_K": {"highest_power_factor_over_relaxation_time_1e10_W_per_m_K2_s": {"300 K": 11}, "doping_at_that_power_factor_per_cm3": {"300 K": 8e+20}, "seebeck_coefficient_at_that_power_factor_microvolt_per_K": {"300 K": 100}}, "gap_of_these_bands_eV": 3.42}, "structure": {"cell": {"a": 9.158, "b": 3.654, "c": 9.953}, "sites": [["Ca", "4c", 0.0264, 0.25, 0.1557], ["Ca", "4c", 0.1768, 0.25, 0.5241], ["B", "4c", 0.2344, 0.25, 0.8236], ["N", "4c", 0.1525, 0.25, 0.9359], ["N", "4c", 0.321, 0.25, 0.7171], ["H", "4c", 0.4592, 0.25, 0.104]], "relaxed_in": "r²SCAN", "starting_structure": "a measured one from the Crystallography Open Database"}, "ground_state": {"method": "r²SCAN", "program": "dft", "energy_above_hull_meV_per_atom": 0, "magnetic_order": "none"}, "notes_on_the_results": {"notes": ["The bands have a gap of 3.42 eV, against a gap of 3.42 eV without spin–orbit coupling.", "Within 0.3 eV of their top, the valence bands have maxima at Γ (one valley), at a point near k = (0, 0.08, 0.5) (2 valleys, 0.15 eV lower) and at the zone-boundary point k = (0, 0, 0.5) (one valley, shared by 2 bands, 0.19 eV lower). Here k is in the reciprocal axes of the conventional cell. Valleys with a barrier of under 15 meV between them count as one. Where two bands cross, the interpolation can make the crossing look like a valley.", "The sums count the calculated bands' states within 1.2 eV of the band edges, with BoltzTraP2's limit on the Fermi function's argument (fd._FD_XMAX) set to 60. For the second set, our script finds the mean squared velocity at each energy in bins of 0.005 meV, on up to eight randomly shifted k-meshes.", "BoltzTraP2 interpolated the bands from 348 k-points that symmetry leaves distinct, and misses further points near the edges by about 2 meV. The crystal's lattice planes lie up to 10.0 Å apart, so each k-point near a band edge was put on a line of 12 across the zone, at right angles to those planes. As a check, the sums were repeated with lines of half as many, and with a Fourier series that is smoother from one line to the next, each time with other random shifts. That changes the given tables of Seebeck coefficients and conductivities by 5% or less, with a coefficient's size taken as at least 86 μV/K and at most 500. Any that it changes by over 5%, or doesn't give, is null, as is an axis's coefficient wherever its conductivity is. So is any mass or power factor that rests on one, or itself changes by over 10%, or whose best doping isn't settled.", "The highest power factor is sought among the dopings of 10¹⁷ to 10²¹ per cm³ that give the coefficient the carriers' own sign, and leave the Fermi level within 0.5 eV of the gap. At 300, 600 and 900 K it is still rising at one of those limits. At 300 K its coefficient is under 100 μV/K in size, so the carriers' own conduction of heat would leave a poor thermoelectric."]}, "run_times": {"this_property": ["r²SCAN+SOC single point with band energies, 3 runs (24 atoms, 32 k-points): from 7 s (bands at 6 k-points) to 60 s (bands at 133 k-points) on 16 vCPUs, summing to 89 s.", "r²SCAN+SOC single point with band energies (24 atoms, 32 k-points, bands at 223 k-points): 4.8 min on 16 vCPUs (Intel Xeon).", "BoltzTraP2, band interpolation and Boltzmann transport, 3 runs (24 atoms, 16 bands): from 14 s (192 irreducible k-points) to 23 s (348 irreducible k-points) on 4 vCPUs (AMD EPYC), summing to 58 s.", "BoltzTraP2, band interpolation and search for valleys (24 atoms, 16 bands, 131 irreducible k-points): 2 s on 4 vCPUs (AMD EPYC).", "Together these used 1.8 vCPU-hours."]}}